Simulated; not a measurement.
{"material": "CuZn(110) on Zr-ended CaZrO₃(010) (orthorhombic perovskite structure)", "family": "metal films on oxides and halides", "design": {"metal": "CuZn(110)", "substrate": "CaZrO3(010):Zr"}, "interface": "CuZn(110) on Zr-ended CaZrO₃(010) (orthorhombic perovskite structure)", "metal_structure": "caesium chloride", "model": "A clean film on a clean face, at 0 K. It is strained to a common cell with at least six of its atoms to a layer, and never to a smaller one or a multiple of that, even where the two lattices match, so it usually meets the face at many different sites. The work of adhesion is the work to part them, or twice the metal's surface energy if that is less. The contact angle follows from it by the Young–Dupré equation.", "method": "r²SCAN+rVV10 with PAW at 450 eV, in the DFT code. The learned potential PET-MAD searched for the face's reconstruction and the film's placing, and DFT relaxed the lowest that it found, with the ceramic's lower half held and the film's outer layers rigid. There is no dipole correction. Each material's crystal and surface energy, and an insulator's band edges, were calculated once beforehand, and aren't among this design's timed runs.", "check_against_measurements": {"summary": "The work of adhesion was compared with published wetting, mostly read at second hand (Harding 1970, Ogino 1973, Li 1992, Gladkikh 2015, and others). Nearly all is of liquid drops, whose works were divided by 0.78, the median ratio of the liquids' measured tensions to the calculated surface energies. On 46 pairs, changes were 0.73 J/m² off, against 0.84 for predicting none, but changes of substrate alone were no better than predicting none, and Fe, Co and Ni on silica came out about 1 J/m² too low. So the least change is supported only for a change of metal. A single contact angle, fitted to all pairs, does better, at 0.60. Pairs that reacted in the laboratory were left out, though some are allowed here, such as Ti on MgO. The angle was not scored, and the height and the barrier are unchecked. Three pairs that were found later, on Y₂O₃ and BaTiO₃, were missed by 0.4 to 0.6 J/m², and leave those figures nearly as they are. Only 16 of the listed crystals were compared, so the rest are unchecked, as are films of Sb, Bi and compounds.", "properties": {"work of adhesion": {"bar": "missed, with an error in a change of 0.73 J/m² where at most 0.45 was allowed, and 73% of signs right where 80% were needed", "least_change_taken_as_resolved": "0.8 J/m²"}}, "failed": {"a work of adhesion's change between two substrates": "an error in a change of 0.68 J/m², against a bar of 0.45 and 0.60 for predicting no change"}}, "known_limit": "The work to part is the strained film's, while the metal's surface energy is the unstrained one. The contact angle, the cap on the work of adhesion and any interface energy therefore mix the two, and may be biased where the strain changes the film's area by over 5%, as it does in this cell. The size of that bias wasn't calculated.", "warnings": ["This face's ending names its highest atoms, or an ionic crystal's highest cation, which needn't make up its whole outer plane.", "The film is perfectly ordered, and none of its elements is let gather at a face. Its contact angle is only formal."], "work_of_adhesion_J_per_m2": 1.03, "work_to_part_J_per_m2": 1.03, "work_to_part_before_sides_relax_J_per_m2": 1.5, "work_to_part_by_PET_MAD_J_per_m2": 0.72, "given_back_as_sides_relax_J_per_m2": {"film": 0.26, "ceramic": 0.21}, "contact_angle_degrees": 111, "metal_surface_energy_J_per_m2": 1.61, "ceramic_surface_energy_mean_of_both_faces_J_per_m2": 1.48, "first_layer_above_highest_ceramic_atom_angstrom": 2.42, "first_layer_to_nearest_ceramic_atom": {"Cu–Ca": {"least_angstrom": 4.19, "mean_angstrom": 5.33, "film_atoms": 6, "film_atoms_near_the_least": 1, "near_means_within_angstrom": 0.35}, "Cu–O": {"least_angstrom": 2.03, "mean_angstrom": 3.27, "film_atoms": 6, "film_atoms_near_the_least": 1, "near_means_within_angstrom": 0.35}, "Cu–Zr": {"least_angstrom": 3.04, "mean_angstrom": 3.54, "film_atoms": 6, "film_atoms_near_the_least": 3, "near_means_within_angstrom": 0.35}, "Zn–Ca": {"least_angstrom": 4.45, "mean_angstrom": 4.73, "film_atoms": 6, "film_atoms_near_the_least": 4, "near_means_within_angstrom": 0.35}, "Zn–O": {"least_angstrom": 2.02, "mean_angstrom": 2.66, "film_atoms": 6, "film_atoms_near_the_least": 3, "near_means_within_angstrom": 0.35}, "Zn–Zr": {"least_angstrom": 2.94, "mean_angstrom": 3.1, "film_atoms": 6, "film_atoms_near_the_least": 5, "near_means_within_angstrom": 0.35}}, "in_the_top_angstrom_of_a_cell_of_the_bare_face": "4 O and 2 Zr", "area_angstrom2": 64.1, "film_principal_strains": [-0.0426, -0.0665], "angle_as_laid_between_film_shortest_in_plane_bond_and_face_shortest_repeat_degrees": 54.1, "k_mesh": [5, 2, 1], "electron_barrier_with_HSE06_edges_eV": 2.23, "ceramic_HSE06_gap_on_its_mesh_eV": 5.66, "barrier_range_over_the_middle_atoms_eV": 0.18, "barrier_definition": "The bulk's HSE06 conduction edge, lined up on the electrostatic potential at the slab's middle atoms, less the slab's r²SCAN+rVV10 Fermi level. The range is the span of those atoms' line-ups. That span is between single sites of a thin, relaxed slab, and isn't the mean's error. In 173 test designs the innermost atoms alone moved the mean by at most about 0.25 eV.", "bulk_HSE06_and_r2SCAN_edges_seconds_on_16_CPUs": 69, "crystals": ["CaZrO₃ is indexed in Pnma, with a = 5.755 Å, b = 7.991 Å, c = 5.565 Å, as DFT relaxed it. It started from the Crystallography Open Database's entry 1532747, which PET-MAD relaxed first.", "CuZn is indexed in Pm-3m, with a = 2.906 Å, as DFT relaxed it. It started from the Crystallography Open Database's entry 9008814, which PET-MAD relaxed first."], "structure_relaxed_by_PET_MAD": {"cell_angstrom": [[5.565, 0.0, 0.0], [0.0, 11.511, 0.0], [0.0, 0.0, 34.493]], "elements": ["Ca", "Ca", "Ca", "Ca", "O", "O", "O", "O", "O", "O", "O", "O", "Zr", "Zr", "Zr", "Zr", "O", "O", "O", "O", "Ca", "Ca", "Ca", "Ca", "O", "O", "O", "O", "O", "O", "O", "O", "Zr", "Zr", "Zr", "Zr", "O", "O", "O", "O", "Ca", "Ca", "Ca", "Ca", "O", "O", "O", "O", "O", "O", "O", "O", "Zr", "Zr", "Zr", "Zr", "O", "O", "O", "O", "Ca", "Ca", "Ca", "Ca", "O", "O", "O", "O", "O", "O", "O", "O", "Zr", "Zr", "Zr", "Zr", "O", "O", "O", "O", "Zn", "Zn", "Zn", "Zn", "Zn", "Zn", "Cu", "Cu", "Cu", "Cu", "Cu", "Cu", "Zn", "Zn", "Zn", "Zn", "Zn", "Zn", "Cu", "Cu", "Cu", "Cu", "Cu", "Cu", "Zn", "Zn", "Zn", "Zn", "Zn", "Zn", "Cu", "Cu", "Cu", "Cu", "Cu", "Cu", "Zn", "Zn", "Zn", "Zn", "Zn", "Zn", "Cu", "Cu", "Cu", "Cu", "Cu", "Cu"], "positions_angstrom": [[2.917, 0.357, 5.663], [2.917, 6.112, 5.663], [5.43, 3.235, 5.663], [5.43, 8.99, 5.663], [3.323, 2.582, 5.5], [3.323, 8.337, 5.5], [5.023, 5.46, 5.5], [5.023, 11.215, 5.5], [1.742, 4.65, 7.01], [1.742, 10.406, 7.01], [1.04, 1.773, 7.01], [1.04, 7.528, 7.01], [2.763, 2.894, 7.43], [2.763, 8.65, 7.43], [0.019, 0.017, 7.43], [0.019, 5.772, 7.43], [3.821, 1.076, 7.862], [3.821, 6.832, 7.862], [4.525, 3.954, 7.862], [4.525, 9.709, 7.862], [2.85, 5.451, 9.476], [2.85, 11.206, 9.476], [5.496, 2.574, 9.476], [5.496, 8.329, 9.476], [2.183, 3.121, 9.471], [2.183, 8.876, 9.471], [0.599, 0.243, 9.471], [0.599, 5.999, 9.471], [4.468, 4.028, 11.0], [4.468, 9.783, 11.0], [3.879, 1.15, 11.0], [3.879, 6.906, 11.0], [0.003, 11.509, 11.458], [0.003, 5.753, 11.458], [2.779, 2.876, 11.458], [2.779, 8.631, 11.458], [1.096, 1.729, 11.929], [1.096, 7.484, 11.929], [1.687, 4.607, 11.929], [1.687, 10.362, 11.929], [2.699, 0.286, 13.473], [2.707, 6.057, 13.48], [0.08, 3.164, 13.483], [0.083, 8.939, 13.474], [3.384, 2.613, 13.488], [3.394, 8.402, 13.468], [4.957, 5.49, 13.467], [4.96, 11.279, 13.49], [1.686, 4.586, 15.027], [1.665, 10.346, 15.003], [1.097, 1.714, 15.052], [1.112, 7.468, 14.996], [2.8, 2.868, 15.472], [2.796, 8.65, 15.458], [5.549, -0.004, 15.488], [5.552, 5.765, 15.444], [3.873, 1.14, 15.987], [3.861, 6.887, 15.877], [4.473, 4.016, 15.932], [4.483, 9.771, 15.94], [2.856, 5.464, 17.452], [2.862, 11.248, 17.635], [5.485, 2.575, 17.533], [5.493, 8.396, 17.551], [2.19, 3.119, 17.519], [2.21, 8.88, 17.468], [0.571, 0.206, 17.542], [0.597, 5.988, 17.45], [4.409, 4.152, 18.928], [4.357, 9.913, 19.044], [4.005, 1.323, 19.033], [3.929, 6.992, 18.857], [0.03, 11.497, 19.519], [0.011, 5.739, 19.379], [2.778, 2.933, 19.465], [2.741, 8.516, 19.417], [1.143, 1.778, 19.819], [0.942, 7.61, 19.645], [1.766, 4.779, 19.801], [1.706, 10.361, 19.769], [1.776, 5.464, 21.762], [1.506, 1.782, 21.888], [1.661, 9.902, 21.76], [4.592, 5.761, 22.35], [4.411, 1.905, 22.05], [4.324, 9.583, 21.867], [2.925, 7.611, 22.418], [2.953, 3.573, 22.746], [3.046, 0.092, 22.868], [0.444, 7.665, 21.675], [0.271, 3.742, 22.883], [0.081, -0.017, 22.71], [1.603, 7.595, 24.854], [1.639, 3.667, 24.889], [1.505, -0.328, 24.841], [4.343, 7.588, 24.781], [4.307, 3.743, 24.846], [4.449, -0.424, 24.89], [2.876, 5.664, 24.111], [3.025, 1.648, 24.8], [2.933, 9.428, 24.03], [0.217, 5.631, 24.757], [0.139, 1.723, 24.571], [0.277, 9.241, 23.739], [1.589, 5.53, 26.938], [1.589, 1.693, 26.938], [1.589, 9.367, 26.938], [4.371, 5.53, 26.938], [4.371, 1.693, 26.938], [4.371, 9.367, 26.938], [2.98, 7.448, 26.938], [2.98, 3.611, 26.938], [2.98, -0.226, 26.938], [0.198, 7.448, 26.938], [0.198, 3.611, 26.938], [0.198, -0.226, 26.938], [1.589, 7.448, 28.992], [1.589, 3.611, 28.992], [1.589, -0.226, 28.992], [4.371, 7.448, 28.992], [4.371, 3.611, 28.992], [4.371, -0.226, 28.992], [2.98, 5.53, 28.993], [2.98, 1.693, 28.993], [2.98, 9.367, 28.993], [0.198, 5.53, 28.993], [0.198, 1.693, 28.993], [0.198, 9.367, 28.993]]}, "structure_relaxed_by_DFT": {"cell_angstrom": [[5.565, 0.0, 0.0], [0.0, 11.511, 0.0], [0.0, 0.0, 34.493]], "elements": ["Ca", "Ca", "Ca", "Ca", "O", "O", "O", "O", "O", "O", "O", "O", "Zr", "Zr", "Zr", "Zr", "O", "O", "O", "O", "Ca", "Ca", "Ca", "Ca", "O", "O", "O", "O", "O", "O", "O", "O", "Zr", "Zr", "Zr", "Zr", "O", "O", "O", "O", "Ca", "Ca", "Ca", "Ca", "O", "O", "O", "O", "O", "O", "O", "O", "Zr", "Zr", "Zr", "Zr", "O", "O", "O", "O", "Ca", "Ca", "Ca", "Ca", "O", "O", "O", "O", "O", "O", "O", "O", "Zr", "Zr", "Zr", "Zr", "O", "O", "O", "O", "Zn", "Zn", "Zn", "Zn", "Zn", "Zn", "Cu", "Cu", "Cu", "Cu", "Cu", "Cu", "Zn", "Zn", "Zn", "Zn", "Zn", "Zn", "Cu", "Cu", "Cu", "Cu", "Cu", "Cu", "Zn", "Zn", "Zn", "Zn", "Zn", "Zn", "Cu", "Cu", "Cu", "Cu", "Cu", "Cu", "Zn", "Zn", "Zn", "Zn", "Zn", "Zn", "Cu", "Cu", "Cu", "Cu", "Cu", "Cu"], "positions_angstrom": [[2.917, 0.357, 5.663], [2.917, 6.112, 5.663], [5.43, 3.235, 5.663], [5.43, 8.99, 5.663], [3.323, 2.582, 5.5], [3.323, 8.337, 5.5], [5.023, 5.46, 5.5], [5.023, 11.215, 5.5], [1.742, 4.65, 7.01], [1.742, 10.406, 7.01], [1.04, 1.773, 7.01], [1.04, 7.528, 7.01], [2.763, 2.894, 7.43], [2.763, 8.65, 7.43], [0.019, 0.017, 7.43], [0.019, 5.772, 7.43], [3.821, 1.076, 7.862], [3.821, 6.832, 7.862], [4.525, 3.954, 7.862], [4.525, 9.709, 7.862], [2.85, 5.451, 9.476], [2.85, 11.206, 9.476], [5.496, 2.574, 9.476], [5.496, 8.329, 9.476], [2.183, 3.121, 9.471], [2.183, 8.876, 9.471], [0.599, 0.243, 9.471], [0.599, 5.999, 9.471], [4.468, 4.028, 11.0], [4.468, 9.783, 11.0], [3.879, 1.15, 11.0], [3.879, 6.906, 11.0], [0.003, 11.509, 11.458], [0.003, 5.753, 11.458], [2.779, 2.876, 11.458], [2.779, 8.631, 11.458], [1.096, 1.729, 11.929], [1.096, 7.484, 11.929], [1.687, 4.607, 11.929], [1.687, 10.362, 11.929], [2.696, 0.294, 13.461], [2.704, 6.063, 13.473], [0.081, 3.172, 13.475], [0.09, 8.944, 13.459], [3.384, 2.62, 13.477], [3.402, 8.411, 13.455], [4.955, 5.499, 13.455], [4.956, 11.285, 13.479], [1.684, 4.592, 15.012], [1.663, 10.353, 14.982], [1.092, 1.724, 15.04], [1.118, 7.475, 14.971], [2.796, 2.871, 15.455], [2.796, 8.656, 15.434], [5.55, -0.002, 15.471], [5.556, 5.776, 15.426], [3.875, 1.148, 15.972], [3.867, 6.898, 15.863], [4.468, 4.027, 15.913], [4.478, 9.779, 15.937], [2.868, 5.458, 17.418], [2.87, 11.256, 17.618], [5.479, 2.575, 17.485], [5.49, 8.398, 17.532], [2.18, 3.113, 17.498], [2.2, 8.884, 17.439], [0.58, 0.207, 17.518], [0.62, 6.004, 17.422], [4.412, 4.149, 18.879], [4.362, 9.908, 19.057], [4.018, 1.328, 19.012], [3.941, 6.989, 18.82], [0.037, 11.51, 19.483], [0.013, 5.732, 19.333], [2.788, 2.932, 19.428], [2.746, 8.516, 19.358], [1.181, 1.757, 19.838], [0.953, 7.605, 19.659], [1.77, 4.78, 19.788], [1.699, 10.352, 19.751], [1.796, 5.463, 21.736], [1.472, 1.78, 21.888], [1.677, 9.899, 21.717], [4.597, 5.774, 22.36], [4.417, 1.899, 22.171], [4.301, 9.59, 21.845], [2.932, 7.602, 22.437], [2.92, 3.567, 22.777], [3.015, 0.084, 22.881], [0.445, 7.676, 21.623], [0.295, 3.766, 22.895], [0.085, -0.061, 22.714], [1.596, 7.604, 24.884], [1.632, 3.664, 24.926], [1.501, -0.373, 24.866], [4.337, 7.586, 24.795], [4.308, 3.73, 24.856], [4.445, -0.452, 24.892], [2.853, 5.664, 24.103], [3.012, 1.642, 24.778], [2.926, 9.414, 24.0], [0.21, 5.626, 24.735], [0.161, 1.702, 24.555], [0.282, 9.189, 23.656], [1.586, 5.532, 26.941], [1.586, 1.696, 26.941], [1.586, 9.369, 26.941], [4.369, 5.532, 26.941], [4.369, 1.696, 26.941], [4.369, 9.369, 26.941], [2.977, 7.451, 26.941], [2.977, 3.614, 26.941], [2.977, -0.223, 26.941], [0.195, 7.451, 26.941], [0.195, 3.614, 26.941], [0.195, -0.223, 26.941], [1.586, 7.451, 28.996], [1.586, 3.614, 28.996], [1.586, -0.223, 28.996], [4.369, 7.451, 28.996], [4.369, 3.614, 28.996], [4.369, -0.223, 28.996], [2.977, 5.532, 28.996], [2.977, 1.696, 28.996], [2.977, 9.369, 28.996], [0.195, 5.532, 28.996], [0.195, 1.696, 28.996], [0.195, 9.369, 28.996]]}, "run_times": ["search of a film's placings with PET-MAD (128 atoms): 144 s on 16 vCPUs (AMD EPYC).", "r²SCAN+rVV10 relaxation of a slab, 5 runs (48 to 128 atoms): 50 to 507 s each on 16 vCPUs (AMD EPYC).", "r²SCAN+rVV10 levels of a slab (128 atoms): 146 s on 16 vCPUs (AMD EPYC)."]}